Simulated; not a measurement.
{"formula": "Ce6SbS12", "space_group": "R-3", "property": "Bader charges", "method": {"name": "r²SCAN+rVV10, with Bader's analysis of the density", "program": "our DFT code", "known_error": "In our tests on over 100 crystals, our DFT code's and VASP's mean charges of an element differed by 0.01 e in the median, and by about 0.3 e at most, in perchlorates, where our DFT code's match a calculation with all the electrons."}, "notes": ["Sites are numbered by element in the order of the structure's list, and are given only where an element's atoms differ by 0.05 e or more.", "A Bader charge is not an oxidation state: in a salt it's usually smaller, and in an alloy it also counts how the atoms share the space.", "Our own script averages the atoms' charges, and gives any maximum of the density on a bond between two like atoms of a non-metal or metalloid to those atoms.", "Electrons between the atoms, as in an electride, count as an atom's unless the density has a maximum there.", "The values leave out spin–orbit coupling.", "The remaining notes are on the crystal's structure and ground state.", "r²SCAN leaves the 4f electron of trivalent Ce at the Fermi level, which can make an insulator a metal. A partly filled 4f shell has several states in r²SCAN, and a calculation can end in one that is up to 0.1 eV per atom above the lowest.", "r²SCAN+rVV10 can give a metal moments that are too large, or that the real one lacks, and can choose the wrong order."], "caution": "The crystal's structure or ground state is in some doubt; see the notes after the results.", "values": {"mean_charges_e": {"Ce": 1.95, "Sb": 1.58, "S": -1.11}, "charges_of_unlike_sites_e": {"S1": -1.17, "S2": -1.05}, "mean_basin_volumes_Å3": {"Ce": 19.7, "Sb": 17.1, "S": 29.2}}, "structure": {"cell": {"a": 12.15, "c": 11.392}, "sites": [["Ce", "18f", 0.0493, 0.2683, 0.6446], ["Sb", "3a", 0, 0, 0], ["S", "18f", 0.0342, 0.2193, 0.3971], ["S", "18f", 0.0561, 0.2059, 0.887]], "relaxed_in": "r²SCAN+rVV10", "starting_structure": "a calculated one from the Alexandria database"}, "ground_state": {"method": "r²SCAN+rVV10", "program": "our DFT code", "energy_above_hull_meV_per_atom": 48, "magnetic_order": "antiferromagnetic", "kind_of_order_is_decided_in_this_method": false}, "notes_on_the_results": {"notes": ["The remaining notes are on the crystal's structure and ground state.", "The magnetic order is undecided, since the lowest states are too close to rank with confidence."]}, "run_times": {"this_property": ["Our DFT code, r²SCAN+rVV10 single point with Bader charges, with its SCF unconverged (38 atoms, 88 k-points, spin-polarised): 32 min on 16 vCPUs (Intel Xeon).", "Our DFT code, r²SCAN+rVV10 single point with Bader charges (38 atoms, 88 k-points, spin-polarised): 61 min on 32 vCPUs (Intel Xeon).", "Together these used 41 vCPU-hours."]}}